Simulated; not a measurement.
{"film": "amorphous In–Ga oxide (In:Ga = 1:2)", "defect": "an oxygen vacancy", "method": "Plane-wave PAW DFT in VASP 6.6.1, with the potentials In_d, Ga_d_GW, Zn, O and H, at 450 eV, in a periodic amorphous cell of about 72 metal atoms, made self-consistent at the one k-point (¼, ¼, ¼). Each run begins with a rough one in PBEsol, which in a charged cell gives a BRMIX warning, as it starts from neutral atoms. Every run is a single point at a structure that r²SCAN relaxed in our DFT code, in a cell that a learned potential had quenched. A defect's structure is a minimum from a search about one site. It needn't be the lowest there, nor its charge the stable one. The cell has one defect for about 100 O, and a uniform background cancels any charge. Its O are matched to the perfect film's by the least movement, which also names any vacant site, and a distance from the defect is from the nearest of that site and its H. r²SCAN and LAK are meta-GGAs, and HSE06 is a screened hybrid. A quadrupole coupling, as NMR sees it, is C_Q = eQV_zz/h, where V_zz is the largest principal value in size of the electric field gradient at the nucleus, with the atoms at rest and no spin. η is that tensor's asymmetry, from 0 to 1, and near 1 the sign of C_Q means little. Q is 2.85783 for ²H, −25.58 for ¹⁷O, 772 for ¹¹⁵In, 107 for ⁷¹Ga and 122 for ⁶⁷Zn, in mb (Pyykkö, Mol. Phys. 116, 1328, 2018), the last good to 8%. The cores are frozen, so their polarisation is left out. The atoms described are any H, any hydroxyl's O, the nearest metal to any H on metal and, where electrons are trapped, the nearby metal or pair of metals whose spheres gain most s electrons in r²SCAN. Beside an H, those must also match the metals that hold the electrons in our DFT code. If that leaves no O or no metal, the most changed one is added, which is that within 4 Å whose 1s level the defect moves most, up or down. In, Ga and Zn count as bonded to O within 2.65, 2.35 and 2.5 Å, and to H within 2.45, 2.2 and 2.25, and H to O within 1.3.", "film's_making": "The film is modelled by 8 cubic, periodic and stoichiometric cells of 180 atoms, with no surface and no hydrogen of their own. A learned potential cooled each from a melt, at 10 K/ps from 1,900 to 700 K, at no pressure. r²SCAN relaxed the cells to zero pressure, though a cube keeps a shear stress of about 1 GPa, and aged them: it put a vacancy (neutral, and +2) or a proton at each O, or a hydride beside each metal atom, relaxed, undid that and relaxed again, and kept any form that was over 0.04 eV lower with no O–O or metal–metal bond. A wider search can still find lower ones. A sputtered or ALD film isn't made so, and its structure may differ.", "known_errors": "Against PySCF's r²SCAN with all electrons in 11 small molecules, the gradients at In, Ga and Zn were on average 10 to 12% too small with the usual potentials, and 2 to 4% with semicore ones, which free the next s and p shells. With either they were about 4% too small at O, and 3% too large at H. In four cells of amorphous InGaZnO₄, semicore potentials raised In's by 10%, Ga's by 9% and Zn's by 4%. No value here is corrected for that. In five defects' cells with the usual potentials, a cutoff of 600 eV or four k-points moved an element's in r²SCAN by under 1% on average. No larger cell was tried, and no second code has repeated a film.", "lab_check": "Against seven measured couplings of Zn, Ga and O in crystalline oxides and hydroxides, r²SCAN's median miss was 20%, which misses our bar of 15%, LAK's 20% and HSE06's 18%. r²SCAN's were 20 to 26% too small at three Ga, 43% at the one Zn, and up to 17% too large at three O. With semicore potentials, which we tried afterwards, its median miss was 18%. We found none at In or H, or in a film.", "series": "Quadrupole couplings: oxygen vacancies in amorphous In–Ga oxide (In:Ga = 1:2)", "cell": {"name": "cell 5, site 87, from a later search", "atoms_with_no_defect": "In24 Ga48 O108", "side_Å": 13.04, "film's_density_g/cm³": 5.82}, "charge": "+2", "metals_about_the_vacant_site_in_the_perfect_film": "In2Ga", "atoms_within_4_Å_of_the_defect_or_described_below,_by_their_numbers_in_this_cell,_xyz_in_Å": "the vacant site: 0.00 0.00 0.00; O 90: -0.15 -0.68 -1.92; Ga 24: 0.24 -2.06 -0.79; O 135: -0.69 1.95 -0.85; O 91: -0.79 -2.22 0.75; In 15: -2.14 -0.63 1.11; Ga 37: -1.47 0.64 -1.96; O 168: 1.87 -2.11 0.15; In 5: 1.85 1.80 1.36; O 130: -2.75 -0.41 -0.90; O 85: 1.75 0.02 2.47; O 152: 2.44 1.97 -0.56; O 88: 0.11 2.49 2.13; O 120: -1.32 -0.35 3.00; O 153: -2.77 1.48 1.54; In 13: -1.45 3.11 0.73; In 17: 0.97 2.68 -2.11; Ga 26: 0.36 -0.78 3.44; O 136: -0.02 1.36 -3.48; In 9: 1.25 -0.45 -3.51; O 122: 1.95 -2.19 -2.46; O 105: -0.76 -3.31 -1.86; In 11: 3.01 -1.64 1.89", "nuclei": [{"nucleus": "¹⁷O of atom 105", "is": "the most changed O within 4 Å", "neighbours_(and_how_many_O_each_metal_has)": "Ga at 1.84 Å (4 O), Ga at 1.90 Å (4 O), Ga at 1.93 Å (4 O)", "from_the_defect_Å": 3.87, "in_the_perfect_film": "Ga at 1.82 Å (4 O), Ga at 1.93 Å (5 O), Ga at 2.01 Å (5 O)", "moved_from_there_Å": 0.36, "in_the_perfect_film_in_r²SCAN": {"C_Q_MHz": 4.49, "η": 0.52}, "C_Q_MHz": {"r²SCAN": 6.01, "LAK": 5.63, "HSE06": 6.21}, "η": {"r²SCAN": 0.25, "LAK": 0.25, "HSE06": 0.26}}, {"nucleus": "¹¹⁵In of atom 15", "is": "the most changed metal within 4 Å", "neighbours": "O at 2.08, 2.08, 2.11, 2.12 and 2.24 Å; nearest metal Ga at 2.91 Å", "from_the_defect_Å": 2.49, "in_the_perfect_film": "O at 2.11, 2.13, 2.15, 2.16, 2.23 and 2.29 Å; nearest metal Ga at 2.97 Å", "moved_from_there_Å": 0.25, "in_the_perfect_film_in_r²SCAN": {"C_Q_MHz": -133, "η": 0.47}, "C_Q_MHz": {"r²SCAN": -206, "LAK": -204, "HSE06": -219}, "η": {"r²SCAN": 0.92, "LAK": 0.92, "HSE06": 0.9}}], "other_atoms_within_4_Å": {"columns": "the atom (and its neighbours), its distance from the defect in Å, C_Q in MHz in the perfect film in r²SCAN, the same here in r²SCAN, LAK and HSE06, and η here in r²SCAN", "rows": ["O 90 (InGa2, was InGa3) 2.04 -1.84 4.58 4.25 4.83 0.55", "Ga 24 (4 O, was 5 O) 2.22 7.8 20.4 20.5 21.0 0.80", "O 135 (In2Ga, was In3Ga) 2.24 3.45 4.59 4.20 4.89 0.29", "O 91 (In2Ga) 2.47 4.24 5.68 5.30 5.93 0.27", "Ga 37 (5 O) 2.54 -13.8 -20.8 -21.0 -21.4 0.81", "O 168 (InGa2) 2.83 4.52 -4.45 -4.13 -4.67 0.90", "In 5 (5 O) 2.91 -159 314 310 330 0.72", "O 130 (InGa2) 2.92 -5.10 5.95 5.51 6.20 0.68", "O 85 (In3Ga) 3.03 1.40 2.52 2.25 2.69 0.28", "O 152 (In2Ga2) 3.19 2.44 -3.03 -2.78 -3.23 0.70", "O 88 (In4, was In3) 3.28 3.13 -3.36 -3.10 -3.60 0.54", "O 120 (In2Ga) 3.30 3.69 3.77 3.43 3.97 0.46", "O 153 (In4) 3.49 -3.09 -2.46 -2.32 -2.56 0.70", "In 13 (6 O) 3.51 -142 -118 -118 -126 0.70", "In 17 (6 O) 3.55 282 172 169 180 0.56", "Ga 26 (4 O) 3.55 24.5 18.4 18.4 19.2 0.61", "O 136 (In3Ga) 3.74 2.25 -2.26 2.09 -2.42 0.94", "In 9 (6 O) 3.75 205 188 185 199 0.28", "O 122 (InGa2) 3.83 4.43 3.27 3.11 3.41 0.44", "In 11 (6 O, was 5 O) 3.91 -134 -108 -108 -114 0.81"]}, "run_times": ["r²SCAN ground state, with core levels and field gradients, in VASP, 2 runs (179 to 180 atoms): 662 to 1,384 s each on 16 vCPUs (AMD EPYC, Intel Xeon).", "LAK ground state, with core levels and field gradients, in VASP (179 atoms): 1,063 s on 16 vCPUs (Intel Xeon).", "HSE06 ground state, with core levels and field gradients, in VASP (179 atoms): 3,290 s on 16 vCPUs (AMD EPYC)."]}